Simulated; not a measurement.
{"formula": "La3Ag4Si4", "space_group": "Immm", "property": "Bader charges", "method": {"name": "r²SCAN, with Bader's analysis of the density", "program": "our DFT code", "known_error": "In our tests on over 100 crystals, our DFT code's and VASP's mean charges of an element differed by 0.01 e in the median, and by about 0.3 e at most, in perchlorates, where our DFT code's match a calculation with all the electrons."}, "notes": ["Sites are numbered by element in the order of the structure's list, and are given only where an element's atoms differ by 0.05 e or more.", "A Bader charge is not an oxidation state: in a salt it's usually smaller, and in an alloy it also counts how the atoms share the space.", "Our own script averages the atoms' charges, and gives any maximum of the density on a bond between two like atoms of a non-metal or metalloid to those atoms.", "Electrons between the atoms, as in an electride, count as an atom's unless the density has a maximum there."], "values": {"mean_charges_e": {"La": 1.57, "Ag": -0.59, "Si": -0.59}, "charges_of_unlike_sites_e": {"Ag1": -0.38, "Ag2": -0.8, "Si1": -0.71, "Si2": -0.46}, "mean_basin_volumes_Å3": {"La": 22.7, "Ag": 21.8, "Si": 21.6}}, "structure": {"cell": {"a": 4.323, "b": 4.347, "c": 25.728}, "sites": [["La", "2a", 0, 0, 0], ["La", "4j", 0.5, 0, 0.3507], ["Ag", "4i", 0, 0, 0.2501], ["Ag", "4j", 0.5, 0, 0.0948], ["Si", "4i", 0, 0, 0.4537], ["Si", "4j", 0.5, 0, 0.1916]], "relaxed_in": "r²SCAN", "starting_structure": "a calculated one, made by putting other elements into a structure from the Materials Project or the Crystallography Open Database and relaxing it with the learned potential PET-OMat"}, "ground_state": {"method": "r²SCAN", "program": "our DFT code", "energy_above_hull_meV_per_atom": 29, "magnetic_order": "none"}, "run_times": {"this_property": ["Our DFT code, r²SCAN single point with Bader charges (11 atoms, 400 k-points): 42 s on 4 vCPUs (AMD EPYC)."]}}